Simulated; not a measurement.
{"material": "W(110) on La₂SiO₅(100) (X1 oxyorthosilicate structure)", "family": "metal films on oxides and halides", "design": {"metal": "W(110)", "substrate": "La2SiO5(100)"}, "interface": "W(110) on La₂SiO₅(100) (X1 oxyorthosilicate structure)", "metal_structure": "bcc", "model": "A clean film on a clean face, at 0 K. It is strained to a common cell with at least six of its atoms to a layer, and never to a smaller one or a multiple of that, even where the two lattices match, so it usually meets the face at many different sites. The work of adhesion is the work to part them, or twice the metal's surface energy if that is less. The contact angle follows from it by the Young–Dupré equation.", "method": "r²SCAN+rVV10 with PAW at 450 eV, in the DFT code. The learned potential PET-MAD searched for the face's reconstruction and the film's placing, and DFT relaxed the lowest that it found, with the ceramic's lower half held and the film's outer layers rigid. There is no dipole correction. Each material's crystal and surface energy, and an insulator's band edges, were calculated once beforehand, and aren't among this design's timed runs.", "check_against_measurements": {"summary": "The work of adhesion was compared with published wetting, mostly read at second hand (Harding 1970, Ogino 1973, Li 1992, Gladkikh 2015, and others). Nearly all is of liquid drops, whose works were divided by 0.78, the median ratio of the liquids' measured tensions to the calculated surface energies. On 46 pairs, changes were 0.73 J/m² off, against 0.84 for predicting none, but changes of substrate alone were no better than predicting none, and Fe, Co and Ni on silica came out about 1 J/m² too low. So the least change is supported only for a change of metal. A single contact angle, fitted to all pairs, does better, at 0.60. Pairs that reacted in the laboratory were left out, though some are allowed here, such as Ti on MgO. The angle was not scored, and the height and the barrier are unchecked. Three pairs that were found later, on Y₂O₃ and BaTiO₃, were missed by 0.4 to 0.6 J/m², and leave those figures nearly as they are. Only 16 of the listed crystals were compared, so the rest are unchecked, as are films of Sb, Bi and compounds.", "properties": {"work of adhesion": {"bar": "missed, with an error in a change of 0.73 J/m² where at most 0.45 was allowed, and 73% of signs right where 80% were needed", "least_change_taken_as_resolved": "0.8 J/m²"}}, "failed": {"a work of adhesion's change between two substrates": "an error in a change of 0.68 J/m², against a bar of 0.45 and 0.60 for predicting no change"}}, "work_of_adhesion_J_per_m2": 1.39, "work_to_part_J_per_m2": 1.39, "work_to_part_before_sides_relax_J_per_m2": 2.3, "work_to_part_by_PET_MAD_J_per_m2": 0.88, "given_back_as_sides_relax_J_per_m2": {"film": 0.33, "ceramic": 0.57}, "contact_angle_degrees": 130, "metal_surface_energy_J_per_m2": 3.91, "ceramic_surface_energy_mean_of_both_faces_J_per_m2": 1.08, "first_layer_above_highest_ceramic_atom_angstrom": 2.26, "first_layer_to_nearest_ceramic_atom": {"W–O": {"least_angstrom": 2.05, "mean_angstrom": 2.93, "film_atoms": 15, "film_atoms_near_the_least": 6, "near_means_within_angstrom": 0.35}, "W–La": {"least_angstrom": 2.85, "mean_angstrom": 3.48, "film_atoms": 15, "film_atoms_near_the_least": 4, "near_means_within_angstrom": 0.35}, "W–Si": {"least_angstrom": 3.3, "mean_angstrom": 3.84, "film_atoms": 15, "film_atoms_near_the_least": 6, "near_means_within_angstrom": 0.35}}, "in_the_top_angstrom_of_a_cell_of_the_bare_face": "6 O, 2 La and 2 Si", "area_angstrom2": 104.9, "film_principal_strains": [0.0273, -0.0362], "angle_as_laid_between_film_shortest_in_plane_bond_and_face_shortest_repeat_degrees": 0.0, "k_mesh": [4, 2, 1], "electron_barrier_with_HSE06_edges_eV": 2.28, "ceramic_HSE06_gap_on_its_mesh_eV": 6.28, "barrier_range_over_the_middle_atoms_eV": 0.86, "barrier_definition": "The bulk's HSE06 conduction edge, lined up on the electrostatic potential at the slab's middle atoms, less the slab's r²SCAN+rVV10 Fermi level. The range is the span of those atoms' line-ups. That span is between single sites of a thin, relaxed slab, and isn't the mean's error. In 173 test designs the innermost atoms alone moved the mean by at most about 0.25 eV.", "bulk_HSE06_and_r2SCAN_edges_seconds_on_16_CPUs": 377, "crystals": ["La₂SiO₅ is indexed in P21/c, with a = 9.288 Å, b = 7.463 Å, c = 7.031 Å, β = 108.5°, as DFT relaxed it. It started from the Materials Project's entry mp-5152, which PET-MAD relaxed first."], "structure_relaxed_by_PET_MAD": {"cell_angstrom": [[-7.463, 0.0, 0.0], [0.0, -14.063, 0.0], [0.0, 0.0, 27.057]], "elements": ["O", "O", "O", "O", "La", "La", "La", "La", "O", "O", "O", "O", "Si", "Si", "Si", "Si", "O", "O", "O", "O", "O", "O", "O", "O", "O", "O", "O", "O", "La", "La", "La", "La", "La", "La", "La", "La", "O", "O", "O", "O", "O", "O", "O", "O", "O", "O", "O", "O", "Si", "Si", "Si", "Si", "O", "O", "O", "O", "La", "La", "La", "La", "O", "O", "O", "O", "W", "W", "W", "W", "W", "W", "W", "W", "W", "W", "W", "W", "W", "W", "W", "W", "W", "W", "W", "W", "W", "W", "W", "W", "W", "W", "W", "W", "W", "W", "W", "W", "W", "W", "W", "W", "W", "W", "W", "W", "W", "W", "W", "W", "W", "W", "W", "W", "W", "W", "W", "W", "W", "W", "W", "W", "W", "W", "W", "W"], "positions_angstrom": [[-2.059, -3.655, 5.5], [-2.059, -10.687, 5.5], [-1.668, -0.139, 5.501], [-1.668, -7.17, 5.501], [-4.406, -3.76, 5.561], [-4.406, -10.791, 5.561], [-6.784, -0.244, 5.561], [-6.784, -7.275, 5.561], [-4.18, -1.433, 5.518], [-4.18, -8.465, 5.518], [-7.01, -4.949, 5.517], [-7.01, -11.98, 5.517], [-0.591, -3.838, 6.141], [-0.591, -10.869, 6.141], [-3.137, -0.322, 6.142], [-3.137, -7.353, 6.142], [-4.153, -6.03, 6.192], [-4.153, -13.062, 6.192], [-7.038, -2.514, 6.192], [-7.038, -9.546, 6.192], [-0.87, -4.089, 7.774], [-0.87, -11.12, 7.774], [-2.858, -0.572, 7.774], [-2.858, -7.604, 7.774], [-6.56, -0.21, 7.823], [-6.56, -7.241, 7.823], [-4.633, -3.725, 7.822], [-4.633, -10.756, 7.822], [-4.654, -6.041, 8.697], [-4.654, -13.072, 8.697], [-6.54, -2.526, 8.697], [-6.54, -9.557, 8.697], [-0.974, -6.257, 8.945], [-0.95, -13.326, 8.945], [-2.822, -2.74, 9.045], [-2.742, -9.81, 8.897], [-2.867, -5.069, 9.84], [-2.786, -12.126, 9.705], [-0.911, -1.628, 9.854], [-0.923, -8.534, 9.7], [-4.762, -1.261, 10.064], [-4.805, -8.072, 10.14], [-6.48, -4.662, 10.211], [-6.34, -11.863, 9.93], [-0.665, -6.24, 11.393], [-0.433, -13.263, 11.434], [-3.35, -2.732, 11.608], [-3.338, -9.812, 11.268], [-4.269, -1.353, 11.648], [-4.34, -8.569, 11.639], [-6.968, -5.113, 11.725], [-6.901, -11.948, 11.475], [-0.39, -3.97, 12.542], [-0.528, -10.751, 11.604], [-3.162, -0.203, 12.0], [-3.281, -7.588, 12.458], [-0.822, -1.44, 12.208], [-0.831, -8.522, 12.092], [-3.061, -5.105, 12.197], [-2.739, -11.95, 12.058], [-5.599, -1.202, 12.603], [-5.683, -8.841, 12.529], [-5.653, -5.655, 12.55], [-5.641, -11.951, 12.511], [-10.641, -10.78, 14.94], [-8.118, -9.921, 14.952], [-13.158, -8.921, 14.605], [-10.581, -13.684, 14.887], [-8.125, -12.725, 14.927], [-13.09, -11.804, 14.544], [-10.584, -16.482, 14.967], [-8.134, -15.476, 15.041], [-13.09, -14.687, 14.639], [-10.588, -19.224, 15.033], [-8.123, -18.272, 14.701], [-13.065, -17.37, 14.952], [-10.608, -7.914, 14.68], [-8.142, -21.101, 14.963], [-13.139, -20.102, 14.644], [-11.867, -9.862, 17.013], [-9.373, -8.931, 17.077], [-6.863, -7.99, 17.056], [-11.878, -12.703, 17.026], [-9.382, -11.76, 17.083], [-6.87, -10.801, 17.052], [-11.864, -15.483, 17.076], [-9.384, -14.55, 17.121], [-6.865, -13.592, 17.061], [-11.883, -18.331, 17.107], [-9.372, -17.374, 17.114], [-6.875, -16.44, 17.092], [-11.872, -21.157, 17.012], [-9.366, -20.191, 17.101], [-6.885, -19.252, 17.05], [-10.619, -10.813, 19.321], [-8.131, -9.876, 19.321], [-13.107, -8.938, 19.321], [-10.619, -13.626, 19.321], [-8.131, -12.688, 19.321], [-13.107, -11.75, 19.321], [-10.619, -16.438, 19.321], [-8.131, -15.5, 19.321], [-13.107, -14.563, 19.321], [-10.619, -19.251, 19.321], [-8.131, -18.313, 19.321], [-13.107, -17.376, 19.321], [-10.619, -8.001, 19.321], [-8.131, -21.126, 19.321], [-13.107, -20.188, 19.321], [-11.863, -9.875, 21.557], [-9.375, -8.938, 21.557], [-6.888, -8.0, 21.557], [-11.863, -12.688, 21.557], [-9.375, -11.75, 21.557], [-6.888, -10.813, 21.557], [-11.863, -15.5, 21.557], [-9.375, -14.563, 21.557], [-6.888, -13.626, 21.557], [-11.863, -18.313, 21.557], [-9.375, -17.376, 21.557], [-6.888, -16.438, 21.557], [-11.863, -21.126, 21.557], [-9.375, -20.188, 21.557], [-6.888, -19.25, 21.557]]}, "structure_relaxed_by_DFT": {"cell_angstrom": [[-7.463, 0.0, 0.0], [0.0, -14.063, 0.0], [0.0, 0.0, 27.057]], "elements": ["O", "O", "O", "O", "La", "La", "La", "La", "O", "O", "O", "O", "Si", "Si", "Si", "Si", "O", "O", "O", "O", "O", "O", "O", "O", "O", "O", "O", "O", "La", "La", "La", "La", "La", "La", "La", "La", "O", "O", "O", "O", "O", "O", "O", "O", "O", "O", "O", "O", "Si", "Si", "Si", "Si", "O", "O", "O", "O", "La", "La", "La", "La", "O", "O", "O", "O", "W", "W", "W", "W", "W", "W", "W", "W", "W", "W", "W", "W", "W", "W", "W", "W", "W", "W", "W", "W", "W", "W", "W", "W", "W", "W", "W", "W", "W", "W", "W", "W", "W", "W", "W", "W", "W", "W", "W", "W", "W", "W", "W", "W", "W", "W", "W", "W", "W", "W", "W", "W", "W", "W", "W", "W", "W", "W", "W", "W"], "positions_angstrom": [[-2.059, -3.655, 5.5], [-2.059, -10.687, 5.5], [-1.668, -0.139, 5.501], [-1.668, -7.17, 5.501], [-4.406, -3.76, 5.561], [-4.406, -10.791, 5.561], [-6.784, -0.244, 5.561], [-6.784, -7.275, 5.561], [-4.18, -1.433, 5.518], [-4.18, -8.465, 5.518], [-7.01, -4.949, 5.517], [-7.01, -11.98, 5.517], [-0.591, -3.838, 6.141], [-0.591, -10.869, 6.141], [-3.137, -0.322, 6.142], [-3.137, -7.353, 6.142], [-4.153, -6.03, 6.192], [-4.153, -13.062, 6.192], [-7.038, -2.514, 6.192], [-7.038, -9.546, 6.192], [-0.87, -4.089, 7.774], [-0.87, -11.12, 7.774], [-2.858, -0.572, 7.774], [-2.858, -7.604, 7.774], [-6.56, -0.21, 7.823], [-6.56, -7.241, 7.823], [-4.633, -3.725, 7.822], [-4.633, -10.756, 7.822], [-4.654, -6.041, 8.697], [-4.654, -13.072, 8.697], [-6.54, -2.526, 8.697], [-6.54, -9.557, 8.697], [-0.966, -6.268, 8.928], [-0.955, -13.338, 8.94], [-2.82, -2.759, 9.008], [-2.735, -9.823, 8.887], [-2.864, -5.062, 9.811], [-2.783, -12.119, 9.679], [-0.916, -1.619, 9.815], [-0.916, -8.529, 9.689], [-4.785, -1.295, 10.019], [-4.837, -8.054, 10.139], [-6.446, -4.662, 10.174], [-6.327, -11.871, 9.933], [-0.637, -6.225, 11.374], [-0.444, -13.252, 11.448], [-3.351, -2.73, 11.612], [-3.401, -9.846, 11.225], [-4.267, -1.35, 11.594], [-4.342, -8.571, 11.62], [-6.937, -5.1, 11.692], [-6.907, -11.944, 11.47], [-0.329, -3.943, 12.512], [-0.518, -10.732, 11.59], [-3.157, -0.189, 11.864], [-3.264, -7.61, 12.42], [-0.864, -1.457, 12.157], [-0.804, -8.495, 12.097], [-3.093, -5.127, 12.156], [-2.744, -11.945, 12.052], [-5.582, -1.181, 12.574], [-5.667, -8.819, 12.549], [-5.626, -5.625, 12.532], [-5.675, -11.953, 12.543], [-10.614, -10.811, 14.937], [-8.117, -9.903, 14.938], [-13.133, -8.934, 14.619], [-10.592, -13.692, 14.911], [-8.118, -12.711, 14.922], [-13.075, -11.776, 14.587], [-10.594, -16.466, 14.933], [-8.13, -15.475, 15.011], [-13.088, -14.672, 14.598], [-10.574, -19.227, 15.003], [-8.115, -18.265, 14.696], [-13.066, -17.377, 14.95], [-10.59, -7.948, 14.699], [-8.141, -21.068, 14.955], [-13.127, -20.123, 14.679], [-11.857, -9.874, 16.999], [-9.366, -8.933, 17.062], [-6.854, -7.988, 17.034], [-11.867, -12.708, 17.017], [-9.363, -11.756, 17.072], [-6.855, -10.798, 17.032], [-11.861, -15.496, 17.059], [-9.377, -14.559, 17.095], [-6.858, -13.596, 17.041], [-11.876, -18.33, 17.075], [-9.364, -17.378, 17.087], [-6.871, -16.436, 17.06], [-11.861, -21.157, 16.998], [-9.358, -20.192, 17.075], [-6.884, -19.248, 17.038], [-10.609, -10.814, 19.295], [-8.121, -9.876, 19.295], [-13.096, -8.939, 19.295], [-10.609, -13.626, 19.295], [-8.121, -12.689, 19.295], [-13.096, -11.751, 19.295], [-10.609, -16.439, 19.295], [-8.121, -15.501, 19.295], [-13.096, -14.564, 19.295], [-10.609, -19.252, 19.295], [-8.121, -18.314, 19.295], [-13.096, -17.376, 19.295], [-10.609, -8.001, 19.295], [-8.121, -21.126, 19.295], [-13.096, -20.189, 19.295], [-11.853, -9.876, 21.531], [-9.365, -8.939, 21.531], [-6.877, -8.001, 21.531], [-11.853, -12.689, 21.531], [-9.365, -11.751, 21.531], [-6.877, -10.814, 21.531], [-11.853, -15.501, 21.531], [-9.365, -14.564, 21.531], [-6.877, -13.626, 21.531], [-11.853, -18.314, 21.531], [-9.365, -17.376, 21.531], [-6.877, -16.439, 21.531], [-11.853, -21.126, 21.531], [-9.365, -20.189, 21.531], [-6.877, -19.251, 21.531]]}, "notes_on_the_results": {"warnings": ["The ceramic's top, from which the height is taken, is at its highest O, and 0.39 Å above the bare face's. Of the atoms in its outer 1 Å, 7 of 12 O have risen by 0.12 to 0.39 Å, 1 of 4 Si has risen by 0.17 Å and 4 of 12 O have sunk by 0.12 to 0.54 Å. The rest have kept their heights within 0.1 Å."]}, "run_times": ["search of a film's placings with PET-MAD (124 atoms): 145 s on 16 vCPUs (AMD EPYC).", "r²SCAN+rVV10 relaxation of a slab, 5 runs (60 to 124 atoms): 44 to 765 s each on 16 vCPUs (AMD EPYC, Intel Xeon).", "r²SCAN+rVV10 levels of a slab (124 atoms): 127 s on 16 vCPUs (AMD EPYC)."]}